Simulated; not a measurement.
{"formula": "LuGa2", "space_group": "Imma", "property": "Bader charges", "method": {"name": "r²SCAN, with Bader's analysis of the density", "program": "our DFT code", "known_error": "In our tests on over 100 crystals, our DFT code's and VASP's mean charges of an element differed by 0.01 e in the median, and by about 0.3 e at most, in perchlorates, where our DFT code's match a calculation with all the electrons."}, "notes": ["A Bader charge is not an oxidation state: in a salt it's usually smaller, and in an alloy it also counts how the atoms share the space.", "Our own script averages the atoms' charges, and gives any maximum of the density on a bond between two like atoms of a non-metal or metalloid to those atoms.", "Electrons between the atoms, as in an electride, count as an atom's unless the density has a maximum there."], "structure": {"cell": {"a": 4.152, "b": 6.812, "c": 8.028}, "sites": [["Lu", "4e", 0, 0.25, 0.0609], ["Ga", "8h", 0, 0.0505, 0.6599]], "relaxed_in": "r²SCAN", "starting_structure": "a calculated one from the Materials Project"}, "values": {"mean_charges_e": {"Lu": 1.47, "Ga": -0.73}, "mean_basin_volumes_Å3": {"Lu": 15.9, "Ga": 20.4}}, "ground_state": {"method": "r²SCAN", "program": "our DFT code", "energy_above_hull_meV_per_atom": 0, "magnetic_order": "none"}, "run_times": {"this_property": ["Our DFT code, r²SCAN single point with Bader charges (6 atoms, 768 k-points): 34 s on 4 vCPUs (AMD EPYC)."]}}